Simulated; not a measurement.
{"material": "amorphous Hf₀.₅Ti₀.₅O₁.₇₁N₀.₁₉ on GaN", "family": "amorphous insulators on GaN and silicon carbide", "design": {"channel": "GaN", "host": "Hf", "guest": "Ti", "share": 0.5, "nitrogen": 0.1}, "what": "one cell of amorphous Hf₀.₅Ti₀.₅O₁.₇₁N₀.₁₉", "formula": "Hf17Ti17N6O59", "method": "Quenched from the melt with the learned potential PET-MAD, which also gave the vibrations, and relaxed with its cell in r²SCAN (our DFT code). The gap with vibrations is from one snapshot, so its difference from the gap at rest is noisy. A gap is at Γ. It passes over one filled level for every 20 anions, and up to as many empty ones that are spread over fewer than ten atoms. The optical permittivity is from r²SCAN in VASP.", "check_against_measurements": {"summary": "Barriers for holes were compared with 18 photoemission values from three groups, mostly of simple oxides on GaN. A change of insulator within one group's values was 0.63 eV off, against 1.03 eV for predicting no change, but among the metal oxides alone it was hardly better than predicting no change. Barriers for electrons failed the same check (1.6 eV off, no better than no change), and oxynitrides, the interface's own dipole and the other properties are unchecked.", "properties": {"barrier for holes": {"bar": "missed, with an error in a change of 0.63 eV, where 0.5 was allowed and predicting no change gives 1.03", "least_change_taken_as_resolved": "0.65 eV"}}, "failed": {"barrier for electrons": "an error in a change of 1.63 eV, against a bar of 0.50 and 1.60 for predicting no change"}}, "known_limit": "Against 12 measured cases on GaN and SiC, ten of this method's conduction edges were within about 0.8 eV, as often high as low. MgO's was about 3 eV too low, and that of an oxide of Al and Ti 1.5 eV too high. So a change in the barrier for electrons between insulators was no better than predicting none.", "caveats": ["By our own rule, a cell is partly crystallised if its cations' strongest Bragg peak is over half a perfect crystal's. Glassy ones have 0.15 to 0.4 of it, and some lie between.", "The hybrid's gaps of these glasses can miss those of real films by about 2 eV either way. Silica's is 9.9 eV against a measured 8.9 (Afanas'ev and Stesmans, 2000), and MgO's barriers on GaN are 2.3 eV for holes and 0.1 for electrons, against a measured 1.2 and 2.8 (Supardan and colleagues, 2019)."], "quench_ps": 13.8, "partly_crystallised": false, "density_g_cm3": 6.289, "optical_permittivity_zz": 4.719, "gap_ev": {"r2scan": 2.883, "hse06": 3.975, "dielectric_dependent_pbe0": 4.393, "dielectric_dependent_pbe0_with_vibrations": 4.759}, "cations": {"Hf": {"anions_around": 6.353, "median_bond_angstrom": 2.134}, "Ti": {"anions_around": 5.294, "median_bond_angstrom": 1.933}}, "largest_force_left_ev_angstrom": 0.038, "structure_from_learned_potential": {"lattice_angstrom": [[10.888, 0.0, 0.0], [0.0, 10.888, 0.0], [0.0, 0.0, 10.888]], "sites_fractional": [["O", 0.0932, 0.3322, 0.939], ["Hf", 0.1529, 0.9589, 0.0359], ["Hf", 0.3477, 0.3019, 0.6452], ["O", 0.6707, 0.9337, 0.3296], ["O", 0.575, 0.145, 0.3888], ["O", 0.8502, 0.0702, 0.2933], ["O", 0.3455, 0.2323, 0.82], ["Hf", 0.6581, 0.3215, 0.4431], ["O", 0.1418, 0.5194, 0.1205], ["O", 0.5348, 0.6868, 0.7653], ["Ti", 0.5274, 0.5038, 0.1661], ["O", 0.9608, 0.2872, 0.5047], ["O", 0.5427, 0.4116, 0.3217], ["O", 0.7101, 0.627, 0.9668], ["N", 0.1945, 0.7264, 0.2481], ["Ti", 0.0145, 0.1119, 0.2386], ["O", 0.6206, 0.3928, 0.0864], ["O", 0.1654, 0.5661, 0.8193], ["Ti", 0.1375, 0.2727, 0.4659], ["O", 0.3604, 0.5252, 0.2416], ["O", 0.3819, 0.5027, 0.6543], ["Hf", 0.0603, 0.8579, 0.5543], ["O", 0.195, 0.176, 0.6103], ["O", 0.8389, 0.3644, 0.9397], ["Ti", 0.7729, 0.3278, 0.1257], ["O", 0.4704, 0.8893, 0.4773], ["O", 0.5188, 0.3722, 0.5579], ["N", 0.443, 0.58, 0.0238], ["Ti", 0.8954, 0.1811, 0.6049], ["O", 0.0914, 0.081, 0.9022], ["Hf", 0.0583, 0.4213, 0.7797], ["Ti", 0.655, 0.8257, 0.7168], ["O", 0.7281, 0.8567, 0.862], ["O", 0.9297, 0.6367, 0.8846], ["O", 0.5663, 0.0792, 0.8873], ["O", 0.2174, 0.7775, 0.9793], ["O", 0.7296, 0.4785, 0.5117], ["Hf", 0.9426, 0.1999, 0.9397], ["O", 0.7166, 0.9278, 0.6028], ["O", 0.504, 0.9199, 0.7047], ["O", 0.5425, 0.047, 0.1489], ["Ti", 0.6731, 0.0982, 0.253], ["Hf", 0.0872, 0.7349, 0.8276], ["O", 0.6534, 0.4624, 0.7853], ["O", 0.5122, 0.6298, 0.4761], ["Ti", 0.4323, 0.9402, 0.0967], ["Hf", 0.875, 0.5982, 0.566], ["O", 0.1631, 0.1484, 0.1322], ["Ti", 0.2878, 0.841, 0.3164], ["Ti", 0.3506, 0.8748, 0.6259], ["O", 0.8415, 0.4699, 0.1864], ["Hf", 0.8423, 0.7715, 0.9905], ["O", 0.7279, 0.1851, 0.5683], ["O", 0.0023, 0.8514, 0.9571], ["Ti", 0.8075, 0.6055, 0.2709], ["Ti", 0.4149, 0.0836, 0.816], ["O", 0.1055, 0.1349, 0.3773], ["N", 0.9531, 0.2476, 0.1307], ["O", 0.3101, 0.3164, 0.4557], ["O", 0.9891, 0.0413, 0.5968], ["Ti", 0.1165, 0.0728, 0.7283], ["Hf", 0.1171, 0.5628, 0.3189], ["O", 0.9706, 0.8549, 0.4039], ["Ti", 0.7025, 0.0288, 0.9682], ["N", 0.2351, 0.5834, 0.4591], ["Hf", 0.3961, 0.4801, 0.4207], ["O", 0.7684, 0.914, 0.092], ["Ti", 0.224, 0.5736, 0.629], ["Hf", 0.1222, 0.3265, 0.1221], ["O", 0.0187, 0.9569, 0.1726], ["Hf", 0.5809, 0.039, 0.5448], ["Hf", 0.5781, 0.5442, 0.6391], ["Hf", 0.2746, 0.6406, 0.0949], ["N", 0.0307, 0.6873, 0.6309], ["O", 0.7295, 0.6798, 0.6475], ["O", 0.2308, 0.883, 0.4862], ["O", 0.7352, 0.2686, 0.2815], ["Hf", 0.577, 0.7679, 0.3665], ["O", 0.734, 0.1578, 0.0789], ["O", 0.517, 0.8296, 0.002], ["Ti", 0.7904, 0.5045, 0.8611], ["O", 0.2806, 0.7442, 0.6898], ["N", 0.1621, 0.4047, 0.6322], ["O", 0.6316, 0.627, 0.231], ["O", 0.8233, 0.0803, 0.8704], ["Hf", 0.8495, 0.883, 0.2768], ["O", 0.2783, 0.9511, 0.1886], ["O", 0.7624, 0.7299, 0.3915], ["O", 0.4409, 0.7993, 0.2402], ["O", 0.9449, 0.575, 0.3883], ["O", 0.3375, 0.0081, 0.9695], ["O", 0.4628, 0.1431, 0.6393], ["O", 0.0817, 0.9027, 0.7383], ["Ti", 0.5456, 0.6791, 0.9369], ["O", 0.2828, 0.9965, 0.7263], ["O", 0.1234, 0.3747, 0.3117], ["O", 0.8805, 0.7184, 0.1723], ["O", 0.9833, 0.2304, 0.7493], ["O", 0.8914, 0.4777, 0.7124]]}, "structure_after_r2scan": {"lattice_angstrom": [[10.907, -0.156, -0.016], [-0.156, 10.976, -0.032], [-0.016, -0.032, 10.757]], "sites_fractional": [["O", 0.0942, 0.3324, 0.9445], ["Hf", 0.1541, 0.9598, 0.0404], ["Hf", 0.3497, 0.2961, 0.6464], ["O", 0.6644, 0.9277, 0.319], ["O", 0.5737, 0.1365, 0.3828], ["O", 0.8457, 0.0706, 0.2902], ["O", 0.3586, 0.2371, 0.8254], ["Hf", 0.6549, 0.3168, 0.4405], ["O", 0.1513, 0.5282, 0.1323], ["O", 0.5346, 0.6815, 0.7612], ["Ti", 0.5275, 0.4959, 0.1621], ["O", 0.953, 0.2861, 0.5157], ["O", 0.5385, 0.401, 0.3178], ["O", 0.7096, 0.6284, 0.9657], ["N", 0.1978, 0.7331, 0.2674], ["Ti", 0.018, 0.1189, 0.2416], ["O", 0.6243, 0.3896, 0.081], ["O", 0.1576, 0.5666, 0.816], ["Ti", 0.1311, 0.2818, 0.4716], ["O", 0.3665, 0.528, 0.2452], ["O", 0.3875, 0.4956, 0.6591], ["Hf", 0.051, 0.8687, 0.5538], ["O", 0.1938, 0.1731, 0.621], ["O", 0.8467, 0.3677, 0.938], ["Ti", 0.7759, 0.3311, 0.1227], ["O", 0.458, 0.8817, 0.4616], ["O", 0.5179, 0.3678, 0.5562], ["N", 0.4443, 0.5777, 0.024], ["Ti", 0.8853, 0.1785, 0.6139], ["O", 0.089, 0.0844, 0.9128], ["Hf", 0.054, 0.416, 0.7843], ["Ti", 0.6529, 0.8203, 0.7088], ["O", 0.7287, 0.8545, 0.8542], ["O", 0.927, 0.6396, 0.8811], ["O", 0.5719, 0.0751, 0.8751], ["O", 0.2246, 0.783, 0.9918], ["O", 0.7283, 0.4742, 0.5081], ["Hf", 0.9361, 0.1971, 0.947], ["O", 0.7107, 0.9226, 0.5904], ["O", 0.5029, 0.9106, 0.6932], ["O", 0.5558, 0.0459, 0.1317], ["Ti", 0.6757, 0.0952, 0.2488], ["Hf", 0.0891, 0.7368, 0.8225], ["O", 0.6565, 0.4593, 0.7844], ["O", 0.5151, 0.6246, 0.474], ["Ti", 0.4344, 0.9394, 0.0904], ["Hf", 0.8749, 0.5985, 0.5672], ["O", 0.1676, 0.1593, 0.1476], ["Ti", 0.2959, 0.8519, 0.3258], ["Ti", 0.3423, 0.8737, 0.6321], ["O", 0.8443, 0.4745, 0.1815], ["Hf", 0.8434, 0.7736, 0.9847], ["O", 0.7188, 0.1808, 0.5686], ["O", 0.0089, 0.8487, 0.9571], ["Ti", 0.8071, 0.6081, 0.2681], ["Ti", 0.4161, 0.0877, 0.8172], ["O", 0.0967, 0.1394, 0.3907], ["N", 0.9577, 0.2537, 0.1393], ["O", 0.3062, 0.3126, 0.4577], ["O", 0.9787, 0.0428, 0.6046], ["Ti", 0.1104, 0.0772, 0.7354], ["Hf", 0.1169, 0.5685, 0.3262], ["O", 0.9679, 0.8639, 0.3982], ["Ti", 0.7071, 0.0271, 0.9571], ["N", 0.2376, 0.574, 0.4686], ["Hf", 0.3969, 0.4751, 0.4209], ["O", 0.7734, 0.9174, 0.0837], ["Ti", 0.2359, 0.5648, 0.6395], ["Hf", 0.1258, 0.3336, 0.1269], ["O", 0.018, 0.9651, 0.1708], ["Hf", 0.5761, 0.0338, 0.5406], ["Hf", 0.5822, 0.5386, 0.6376], ["Hf", 0.2878, 0.6541, 0.1108], ["N", 0.0203, 0.701, 0.6314], ["O", 0.729, 0.6772, 0.6441], ["O", 0.2258, 0.8871, 0.4937], ["O", 0.7312, 0.2664, 0.2757], ["Hf", 0.5726, 0.7616, 0.3576], ["O", 0.7555, 0.1618, 0.0589], ["O", 0.5156, 0.829, 0.9937], ["Ti", 0.7935, 0.5058, 0.8623], ["O", 0.2727, 0.7421, 0.7002], ["N", 0.1639, 0.3975, 0.6395], ["O", 0.6299, 0.6215, 0.2264], ["O", 0.8274, 0.0751, 0.8547], ["Hf", 0.8451, 0.8849, 0.272], ["O", 0.2859, 0.9573, 0.1928], ["O", 0.7583, 0.7313, 0.3853], ["O", 0.4345, 0.7894, 0.226], ["O", 0.9421, 0.5806, 0.3877], ["O", 0.3399, 0.0139, 0.9719], ["O", 0.4585, 0.1371, 0.6355], ["O", 0.085, 0.9081, 0.7407], ["Ti", 0.5464, 0.6771, 0.9346], ["O", 0.286, 0.9956, 0.7338], ["O", 0.1176, 0.3798, 0.3223], ["O", 0.878, 0.7224, 0.1679], ["O", 0.982, 0.2291, 0.7563], ["O", 0.8932, 0.4779, 0.7108]]}, "run_times": ["r²SCAN and HSE06 on the channel's crystal in our DFT code (4 atoms): 11 s on 16 vCPUs (Intel Xeon).", "melt, quench and vibrations of the glass with PET-MAD, 6 runs (99 atoms): 1,106 to 1,254 s each on 4 vCPUs (Intel Xeon).", "r²SCAN relaxation of the glass in our DFT code, 6 runs (99 atoms): 275 to 883 s each on 16 vCPUs (AMD EPYC, Intel Xeon).", "levels of the glass in our DFT code, once with HSE06 and twice with dielectric-dependent PBE0, 6 runs (99 atoms): 352 to 771 s each on 16 vCPUs (AMD EPYC).", "melt and quench of the insulator on the channel with PET-MAD, 10 runs (287 atoms): 1,051 to 2,146 s each on 16 vCPUs (AMD EPYC, Intel Xeon).", "r²SCAN relaxation of the stack in our DFT code, 10 runs (377 atoms): 441 to 1,042 s each on 16 vCPUs (AMD EPYC, Intel Xeon)."]}